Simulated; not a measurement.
{"material": "amorphous Ta₆₄Zr₂₀Ti₁₆ oxide", "family": "amorphous high-κ oxides", "design": {"base": "Ta", "second": "Zr", "second_percent": 20, "third": "Ti", "third_percent": 16, "fourth": null, "fourth_percent": 0, "nitrogen": 0}, "nominal_atomic_percent": {"O": 69.88, "Ta": 19.28, "Ti": 4.82, "Zr": 6.02}, "method": "One cell of this glass, which learned potentials quenched from the melt and DFT then relaxed. One cell's values scatter about the glass's. Springs kept the hot anions from pairing. So fast a quench leaves more disorder than a real glass has, and the composition may really crystallise or unmix. VASP then calculated the cells in r²SCAN+rVV10 at one k-point, without spin. A cell counts as relaxed if no force is over 0.15 eV/Å. A learned potential proposes how the ions follow a strain or a field, and directions in which it slides are pinned. That can leave one cell's modulus a fifth too high. The moduli are Voigt's averages, an upper bound. Neighbours are counted within 1.32 times the cation's usual distance to its three nearest anions, and their means are over the cations. The mean bond length averages each kind of bond's median. The formation energy is from the elements' crystals and molecules, whose runs had their own cutoff and k-meshes, with no correction. The electrons' responses are plain r²SCAN's. The spectrum is of independent electrons on a finer mesh, with the empty bands raised by HSE06's shift. Tauc's line is fitted where α is 30,000 to 200,000 per cm, and no gap is given where it ends well below the cells' lowest transitions. The index is at 633 nm, from ε∞ in a finite field, with that spectrum's dispersion.", "check_against_measurements": {"summary": "Against measurements on dense films and bulk glasses of oxides and oxynitrides, this method's mean error, and its root-mean-square error in a change, were: density 1% low and 5% (45 cases); Young's modulus 18% low and 21% (29 cases); index 1% high and 3% (34 cases); dielectric constant κ 3% low and 37% (76 cases); Tauc gap 13% low and 23% (31 cases, and 1 with no value). Over amorphous materials of all sorts, they were 1% high and 2% for 50 bond lengths, and 1% high and 13% for 53 coordination numbers. No formation energy or thermal conductivity was compared.", "properties": {"density": {"bar": "met", "least_change_taken_as_resolved": "12%"}, "Young's modulus": {"bar": "missed, with an error in a change of 21% (23% among films), against a bar of 11% and 64% for predicting no change", "least_change_taken_as_resolved": "26%"}, "refractive index": {"bar": "missed, with an error in a change of 4.1% among films, against a bar of 3.5% and 19% for predicting no change", "least_change_taken_as_resolved": "7%"}, "dielectric constant κ": {"bar": "missed, with an error in a change of 37% (45% among films), against a bar of 15% and 90% for predicting no change", "least_change_taken_as_resolved": "57%"}, "Tauc gap": {"bar": "missed, with an error in a change of 23%, against a bar of 9% and 39% for predicting no change", "least_change_taken_as_resolved": "26%"}, "mean bond length": {"bar": "missed, with an error in a change of 2.7% among films, against a bar of 2% and 22% for predicting no change", "least_change_taken_as_resolved": "4%"}, "mean coordination number": {"bar": "missed, with an error in a change of 13% (15% among films), against a bar of 10% and 69% for predicting no change", "least_change_taken_as_resolved": "17%"}}}, "atoms_in_the_cell": {"O": 72, "Ta": 20, "Ti": 5, "Zr": 6}, "density_g_per_cm3": 7.088, "youngs_modulus_gpa": 126.946, "mean_coordination": 5.903, "mean_bond_length_angstrom": 2.004, "formation_energy_ev_per_atom": -3.191, "static_dielectric_constant": 22.942, "refractive_index": 2.218, "tauc_gap_ev": 4.54, "bulk_modulus_gpa": 102.796, "shear_modulus_gpa": 49.045, "electronic_dielectric_constant": 4.708, "hse06_gap_between_levels_at_gamma_ev": 4.379, "failures": [], "structure_from_the_learned_potential": {"cubic_cell_side_angstrom": 10.942, "positions_angstrom": {"O": [[6.007, 2.132, 1.846], [4.79, 4.41, 9.763], [5.002, 7.558, 8.274], [9.898, 6.008, 8.653], [5.041, 0.687, 10.64], [7.636, 10.416, 9.993], [2.538, 10.344, 10.551], [2.074, 9.322, 4.02], [4.01, 8.398, 10.734], [6.086, 8.857, 6.202], [0.434, 0.949, 9.535], [8.889, 7.638, 6.002], [1.588, 0.619, 7.283], [9.437, 4.815, 4.955], [0.459, 2.822, 0.5], [7.909, 0.121, 2.323], [1.702, 0.805, 4.183], [0.308, 3.764, 8.988], [1.693, 8.976, 8.378], [0.434, 2.593, 5.697], [6.09, 9.902, 1.232], [7.993, 9.808, 4.629], [6.733, 2.225, 9.733], [10.338, 9.492, 9.302], [0.46, 9.485, 6.042], [3.41, 0.704, 1.764], [8.537, 2.886, 3.176], [3.48, 6.778, 2.785], [9.165, 1.366, 0.523], [3.531, 2.733, 0.334], [1.437, 8.586, 1.132], [9.112, 7.181, 3.068], [9.968, 5.503, 1.058], [9.491, 10.524, 7.054], [5.531, 6.539, 0.949], [5.156, 2.018, 7.795], [10.588, 9.414, 3.066], [3.732, 10.629, 5.712], [8.658, 7.399, 0.061], [4.186, 10.315, 8.12], [3.032, 2.478, 6.086], [7.102, 6.037, 6.145], [9.586, 9.53, 0.842], [2.453, 3.581, 2.569], [8.012, 8.468, 8.267], [4.343, 4.755, 7.093], [2.772, 6.678, 9.558], [1.687, 5.67, 7.513], [7.043, 6.008, 9.492], [4.701, 5.774, 4.864], [3.776, 1.936, 3.821], [0.69, 0.517, 1.488], [3.056, 1.796, 9.064], [7.32, 4.548, 1.279], [6.994, 5.445, 3.678], [0.873, 6.59, 2.602], [8.89, 3.902, 10.108], [10.085, 0.825, 3.932], [5.426, 10.772, 3.783], [3.75, 9.337, 2.386], [6.962, 3.854, 7.377], [6.158, 3.202, 4.712], [6.218, 7.967, 3.299], [3.191, 7.67, 6.107], [6.981, 0.26, 7.035], [0.226, 3.352, 3.389], [0.44, 7.271, 10.312], [4.976, 4.356, 2.515], [1.581, 5.007, 10.925], [8.989, 1.751, 8.589], [8.515, 2.262, 6.063], [2.136, 4.761, 4.91]], "Ta": [[6.834, 3.511, 2.87], [5.303, 6.383, 2.805], [0.322, 10.279, 7.806], [9.904, 0.142, 1.986], [3.027, 5.774, 6.172], [10.209, 2.435, 9.929], [0.858, 5.574, 9.252], [5.872, 4.596, 5.931], [2.043, 8.38, 10.132], [7.371, 1.998, 7.714], [9.759, 2.694, 4.745], [7.93, 9.622, 6.48], [4.454, 8.837, 7.025], [4.79, 2.535, 9.684], [1.946, 2.84, 4.451], [4.27, 10.11, 0.673], [8.303, 5.41, 10.942], [8.515, 6.357, 4.593], [3.429, 1.05, 7.235], [3.478, 10.835, 3.753]], "Ti": [[8.776, 9.077, 10.019], [6.764, 9.796, 3.197], [0.448, 10.293, 4.453], [4.04, 2.734, 2.13], [2.165, 7.999, 2.699]], "Zr": [[4.864, 6.417, 9.961], [1.933, 1.323, 0.053], [7.087, 0.746, 0.449], [0.781, 4.564, 1.738], [8.214, 6.544, 7.855], [10.331, 7.644, 1.454]]}}, "structure_relaxed_by_dft": {"cubic_cell_side_angstrom": 10.919, "positions_angstrom": {"O": [[6.005, 2.111, 1.817], [4.761, 4.413, 9.729], [4.955, 7.573, 8.247], [9.846, 5.966, 8.71], [5.034, 0.676, 10.609], [7.642, 10.381, 9.939], [2.524, 10.322, 10.54], [2.076, 9.311, 4.017], [3.986, 8.376, 10.698], [6.045, 8.877, 6.209], [0.411, 0.92, 9.474], [8.943, 7.596, 6.02], [1.618, 0.635, 7.235], [9.377, 4.788, 4.983], [0.448, 2.806, 0.493], [7.893, 0.099, 2.328], [1.711, 0.807, 4.168], [0.285, 3.735, 8.967], [1.731, 8.991, 8.332], [0.44, 2.568, 5.69], [6.089, 9.852, 1.223], [7.992, 9.735, 4.647], [6.718, 2.229, 9.707], [10.378, 9.405, 9.318], [0.454, 9.526, 6.046], [3.416, 0.697, 1.763], [8.55, 2.824, 3.133], [3.473, 6.765, 2.705], [9.141, 1.334, 0.51], [3.522, 2.717, 0.332], [1.426, 8.582, 1.138], [9.049, 7.13, 3.033], [9.976, 5.499, 1.027], [9.459, 10.479, 7.135], [5.515, 6.527, 0.926], [5.181, 2.08, 7.753], [10.56, 9.378, 3.054], [3.736, 10.617, 5.704], [8.615, 7.397, 0.088], [4.193, 10.348, 8.125], [3.057, 2.54, 6.066], [7.015, 6.185, 6.101], [9.559, 9.511, 0.827], [2.457, 3.551, 2.562], [7.975, 8.391, 8.246], [4.399, 4.812, 7.036], [2.74, 6.667, 9.532], [1.681, 5.625, 7.505], [7.012, 5.991, 9.496], [4.627, 5.768, 4.781], [3.79, 1.923, 3.814], [0.691, 0.508, 1.479], [3.063, 1.803, 9.031], [7.34, 4.621, 1.393], [6.92, 5.345, 3.817], [0.869, 6.579, 2.603], [8.831, 3.858, 10.158], [10.071, 0.815, 3.926], [5.435, 10.72, 3.775], [3.75, 9.311, 2.382], [7.031, 3.972, 7.295], [6.138, 3.128, 4.707], [6.25, 7.892, 3.3], [3.157, 7.666, 6.069], [6.989, 0.282, 7.018], [0.23, 3.367, 3.384], [0.434, 7.233, 10.311], [4.98, 4.322, 2.492], [1.615, 4.963, 10.899], [8.945, 1.783, 8.541], [8.479, 2.259, 6.018], [2.099, 4.769, 4.885]], "Ta": [[6.838, 3.451, 2.893], [5.283, 6.329, 2.783], [0.324, 10.315, 7.851], [9.877, 0.128, 1.989], [3.012, 5.772, 6.155], [10.148, 2.432, 9.906], [0.856, 5.542, 9.247], [5.891, 4.653, 5.813], [2.013, 8.374, 10.103], [7.334, 2.059, 7.649], [9.753, 2.701, 4.724], [7.896, 9.589, 6.513], [4.395, 8.863, 7.008], [4.785, 2.541, 9.671], [1.964, 2.843, 4.453], [4.27, 10.078, 0.665], [8.279, 5.419, 0.033], [8.492, 6.368, 4.612], [3.442, 1.076, 7.209], [3.481, 10.805, 3.74]], "Ti": [[8.761, 9.025, 9.973], [6.773, 9.734, 3.206], [0.446, 10.282, 4.456], [4.043, 2.702, 2.118], [2.15, 7.985, 2.697]], "Zr": [[4.84, 6.419, 9.922], [1.915, 1.32, 0.046], [7.074, 0.716, 0.432], [0.787, 4.555, 1.738], [8.163, 6.435, 7.839], [10.301, 7.645, 1.466]]}}, "run_times": ["melt and quench on the learned potential PET-MAD-S 1.6 (with VASP's single points, to correct its pressure), 6 runs (96 to 103 atoms): 7,077 to 8,104 s each on 4 vCPUs (AMD EPYC).", "r²SCAN+rVV10 relaxation in VASP, 6 runs (96 to 103 atoms): 418 to 3,386 s each on 16 vCPUs (AMD EPYC, Intel Xeon).", "r²SCAN response to a field in VASP, 4 runs (96 to 103 atoms): 2,239 to 3,453 s each on 16 vCPUs (AMD EPYC).", "r²SCAN+rVV10 force constants in VASP, 4 runs (96 to 103 atoms): 568 to 717 s each on 16 vCPUs (AMD EPYC, Intel Xeon).", "r²SCAN+rVV10 elastic constants in VASP, 6 runs (96 to 103 atoms): 928 to 1,637 s each on 16 vCPUs (AMD EPYC, Intel Xeon).", "HSE06 levels in VASP, 4 runs (96 to 103 atoms): 240 to 341 s each on 16 vCPUs (AMD EPYC, Intel Xeon).", "r²SCAN optical spectrum in VASP, 4 runs (96 to 103 atoms): 581 to 1,073 s each on 16 vCPUs (AMD EPYC, Intel Xeon)."]}